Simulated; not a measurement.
{"film": "amorphous InGaZnO₄ of low density (4.75 g/cm³)", "defect": "an oxygen vacancy", "method": "Plane-wave PAW DFT in VASP 6.6.1, with the potentials In_d, Ga_d_GW, Zn, O and H, at 450 eV, in a periodic amorphous cell of about 72 metal atoms, made self-consistent at the one k-point (¼, ¼, ¼). Each run begins with a rough one in PBEsol, which in a charged cell gives a BRMIX warning, as it starts from neutral atoms. Every run is a single point at a structure that r²SCAN relaxed in our DFT code, in a cell that a learned potential had quenched. A defect's structure is a minimum from a search about one site. It needn't be the lowest there, nor its charge the stable one. The cell has one defect for about 100 O, and a uniform background cancels any charge. Its O are matched to the perfect film's by the least movement, which also names any vacant site, and a distance from the defect is from the nearest of that site and its H. r²SCAN and LAK are meta-GGAs, and HSE06 is a screened hybrid. A quadrupole coupling, as NMR sees it, is C_Q = eQV_zz/h, where V_zz is the largest principal value in size of the electric field gradient at the nucleus, with the atoms at rest and no spin. η is that tensor's asymmetry, from 0 to 1, and near 1 the sign of C_Q means little. Q is 2.85783 for ²H, −25.58 for ¹⁷O, 772 for ¹¹⁵In, 107 for ⁷¹Ga and 122 for ⁶⁷Zn, in mb (Pyykkö, Mol. Phys. 116, 1328, 2018), the last good to 8%. The cores are frozen, so their polarisation is left out. The atoms described are any H, any hydroxyl's O, the nearest metal to any H on metal and, where electrons are trapped, the nearby metal or pair of metals whose spheres gain most s electrons in r²SCAN. Beside an H, those must also match the metals that hold the electrons in our DFT code. If that leaves no O or no metal, the most changed one is added, which is that within 4 Å whose 1s level the defect moves most, up or down. In, Ga and Zn count as bonded to O within 2.65, 2.35 and 2.5 Å, and to H within 2.45, 2.2 and 2.25, and H to O within 1.3.", "film's_making": "The film is modelled by 8 cubic, periodic and stoichiometric cells of 168 atoms, with no surface and no hydrogen of their own. A learned potential cooled each from a melt, at 10 K/ps from 1,900 to 700 K, in a swollen box that it then released, which left it less dense, with wider voids. r²SCAN relaxed the cells to zero pressure, though a cube keeps a shear stress of about 1 GPa, and aged them: it put a vacancy (neutral, and +2) or a proton at each O, or a hydride beside each metal atom, relaxed, undid that and relaxed again, and kept any form that was over 0.04 eV lower with no O–O or metal–metal bond. A wider search can still find lower ones. A sputtered or ALD film isn't made so, and its structure may differ.", "known_errors": "Against PySCF's r²SCAN with all electrons in 11 small molecules, the gradients at In, Ga and Zn were on average 10 to 12% too small with the usual potentials, and 2 to 4% with semicore ones, which free the next s and p shells. With either they were about 4% too small at O, and 3% too large at H. In four cells of amorphous InGaZnO₄, semicore potentials raised In's by 10%, Ga's by 9% and Zn's by 4%. No value here is corrected for that. In five defects' cells with the usual potentials, a cutoff of 600 eV or four k-points moved an element's in r²SCAN by under 1% on average. No larger cell was tried, and no second code has repeated a film.", "lab_check": "Against seven measured couplings of Zn, Ga and O in crystalline oxides and hydroxides, r²SCAN's median miss was 20%, which misses our bar of 15%, LAK's 20% and HSE06's 18%. r²SCAN's were 20 to 26% too small at three Ga, 43% at the one Zn, and up to 17% too large at three O. With semicore potentials, which we tried afterwards, its median miss was 18%. We found none at In or H, or in a film.", "series": "Quadrupole couplings: oxygen vacancies in amorphous InGaZnO₄ of low density (4.75 g/cm³)", "cell": {"name": "cell 5, site 116", "atoms_with_no_defect": "In24 Ga24 Zn24 O96", "side_Å": 13.77, "film's_density_g/cm³": 4.75}, "charge": "+2", "metals_about_the_vacant_site_in_the_perfect_film": "In2Zn2", "atoms_within_4_Å_of_the_defect_or_described_below,_by_their_numbers_in_this_cell,_xyz_in_Å": "the vacant site: 0.00 0.00 0.00; Zn 71: -0.29 1.77 -0.72; Zn 60: 0.14 -0.79 -2.11; In 22: -1.29 0.24 1.87; O 89: 0.90 -2.03 -0.77; O 152: 0.60 1.04 2.10; O 111: 1.83 1.39 -0.76; O 87: -1.82 1.68 0.48; O 150: -0.70 0.85 -2.37; In 16: 2.50 1.10 1.17; O 85: -1.05 -1.84 2.31; O 125: 3.09 -0.82 0.78; Zn 56: 2.71 -1.63 -0.99; O 97: -3.08 -1.31 -0.12; O 122: -1.35 -2.28 -2.19; O 104: 1.97 -0.72 -2.91; Ga 27: -0.18 -3.43 -1.15; Zn 61: -2.30 -2.75 0.94; O 115: 0.01 3.66 -1.27", "about_this_form": ["This form is a minimum in r²SCAN, but not in HSE06. Relaxing it in HSE06 in our DFT code led to another structure, with a move of 0.6 Å. All values here, HSE06's included, are at r²SCAN's structure.", "The film doesn't go back once this defect is undone, so its changes include a lasting rearrangement."], "nuclei": [{"nucleus": "¹⁷O of atom 111", "is": "the most changed O within 4 Å", "neighbours_(and_how_many_O_each_metal_has)": "In at 2.06 Å (4 O), In at 2.16 Å (5 O), Zn at 2.16 Å (4 O), In at 2.34 Å (6 O)", "from_the_defect_Å": 2.42, "in_the_perfect_film": "In at 2.00 Å (5 O), In at 2.07 Å (6 O), In at 2.09 Å (5 O)", "moved_from_there_Å": 0.62, "in_the_perfect_film_in_r²SCAN": {"C_Q_MHz": 5.06, "η": 0.39}, "C_Q_MHz": {"r²SCAN": 1.95, "LAK": 1.9, "HSE06": 1.95}, "η": {"r²SCAN": 0.56, "LAK": 0.61, "HSE06": 0.51}}, {"nucleus": "¹¹⁵In of atom 16", "is": "the most changed metal within 4 Å", "neighbours": "O at 2.05, 2.06, 2.07 and 2.11 Å; nearest metal Ga at 2.89 Å", "from_the_defect_Å": 2.97, "in_the_perfect_film": "O at 2.00, 2.08, 2.10, 2.15 and 2.25 Å; nearest metal Ga at 2.95 Å", "moved_from_there_Å": 0.85, "in_the_perfect_film_in_r²SCAN": {"C_Q_MHz": -211, "η": 0.96}, "C_Q_MHz": {"r²SCAN": 322, "LAK": 317, "HSE06": 343}, "η": {"r²SCAN": 0.83, "LAK": 0.84, "HSE06": 0.83}}], "other_atoms_within_4_Å": {"columns": "the atom (and its neighbours), its distance from the defect in Å, C_Q in MHz in the perfect film in r²SCAN, the same here in r²SCAN, LAK and HSE06, and η here in r²SCAN", "rows": ["Zn 71 (4 O) 1.94 29.4 22.7 22.9 23.0 0.39", "Zn 60 (4 O) 2.26 -5.9 37.7 38.2 37.8 0.65", "In 22 (4 O, was 5 O) 2.28 215 -180 -178 -193 0.26", "O 89 (GaZn2, was InGaZn) 2.35 -3.65 3.44 3.25 3.57 0.62", "O 152 (In2Ga) 2.42 3.28 5.07 4.62 5.34 0.49", "O 87 (In2Zn, was In2GaZn) 2.52 1.90 6.32 5.99 6.52 0.41", "O 150 (GaZn2) 2.62 4.69 5.55 5.16 5.72 0.88", "O 85 (In3Zn) 3.13 -1.91 -3.46 -3.20 -3.71 0.12", "O 125 (InGaZn, was In2GaZn) 3.29 -1.95 -4.50 -4.19 -4.75 0.97", "Zn 56 (4 O) 3.32 -39.7 47.4 47.7 47.9 0.68", "O 97 (Ga2Zn) 3.35 3.25 3.87 3.65 4.01 0.47", "O 122 (Ga2Zn2) 3.44 -2.98 3.16 3.05 3.25 0.89", "O 104 (InGaZn2) 3.59 3.45 4.10 3.78 4.26 0.76", "Ga 27 (4 O) 3.62 -22.9 27.1 27.1 28.0 0.26", "Zn 61 (4 O) 3.70 22.9 24.5 24.9 24.6 0.22", "O 115 (InZn3) 3.88 2.96 2.83 2.63 2.98 0.62"]}, "run_times": ["r²SCAN ground state, with core levels and field gradients, in VASP, 2 runs (167 to 168 atoms): 758 to 859 s each on 16 vCPUs (Intel Xeon).", "LAK ground state, with core levels and field gradients, in VASP (167 atoms): 1,086 s on 16 vCPUs (AMD EPYC).", "HSE06 ground state, with core levels and field gradients, in VASP (167 atoms): 3,230 s on 16 vCPUs (AMD EPYC)."]}